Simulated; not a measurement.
{"title": "The residual resistivity of amorphous Mo48Si12C40", "composition, at.%": {"Mo": 47.9, "Si": 12.1, "C": 40.0}, "series": ["The residual resistivity of amorphous Mo–Si–C with Mo:Si about 4:1", "The residual resistivity of amorphous Mo–Si–C with about 40 at.% C"], "method": "The Kubo–Greenwood formula, summed by our own script on the levels and velocities of plane-wave PAW DFT in VASP 6.6.1, in r²SCAN, PBEsol and LDA, all on structures that PBEsol relaxed at 520 eV on 2×2×2 k-points. Each method has one self-consistent run on each cell, on 8 other inequivalent k-points, at 400 eV, with a Gaussian smearing of 0.1 eV and the PBE PAW datasets C, Si and Mo. The runs have no spin, and no moments were tried. A periodic cell conducts perfectly by itself, so each one's conductivity, as a mean over directions, was summed with an added scattering rate η of 0.1 to 0.5 eV (a Lorentzian's half width), and fitted to 1/(ρ + aη) + cη. The result is the cells' mean ρ, and the extrapolation is our own. The atoms are at rest, so it leaves out phonons, as well as grain boundaries, surfaces, spin–orbit coupling and localisation beyond the cell.", "structures found by": "Three glasses of 140 atoms in a cube were quenched on the learned potential PET-MAD-XS, which has no spin, with every mass set to 40 u. Each random packing was held at 4200 K for 4 ps, cooled to 1260 K at a fixed volume, in 20 ps, and then further at zero pressure. The learned potential PET-MAD relaxed its atoms, and PBEsol then relaxed those and its volume. That is a far faster quench than any real one, and a deposited film may be less dense, differently ordered, partly crystalline or of several phases.", "our tests": "We haven't tested the size of the glass's cell, or the speed of its quench.", "lab check": "This method missed its lab check on glasses. r²SCAN (or PBEsol, for one with moments) was off by a factor of 1.5 on average, where our limit for passing is 1.35, against the measured resistivities of 14 amorphous alloys of transition metals with Si, Al or N. It was too low for 12 of them, and sevenfold too low for the richest in Si. It also put two of Ti with Si in the wrong order, among three pairs that differ only in composition. All were of two elements, only one had N, and none had Cu, Ru, Rh, Ir, B, C, O or two transition metals.", "results": {"r²SCAN": {"the residual resistivity, in µΩ·cm": 189, "the same from each cell alone, µΩ·cm": [184, 200, 184], "the same from η of 0.2 to 0.6 eV, µΩ·cm": 188, "states at the Fermi level, per eV and atom": 0.43}, "PBEsol": {"the residual resistivity, in µΩ·cm": 183, "the same from each cell alone, µΩ·cm": [177, 191, 180], "the same from η of 0.2 to 0.6 eV, µΩ·cm": 181, "states at the Fermi level, per eV and atom": 0.46}, "LDA": {"the residual resistivity, in µΩ·cm": 182, "the same from each cell alone, µΩ·cm": [176, 190, 179], "the same from η of 0.2 to 0.6 eV, µΩ·cm": 180, "states at the Fermi level, per eV and atom": 0.46}}, "the methods' range, as % of their mean": 4, "each element's rough share of the states at the Fermi level within the atoms' spheres, in r²SCAN, %": {"Mo": 90, "Si": 2, "C": 8}, "the relaxed cells, in PBEsol": {"density, g/cm³": 7.66, "shortest and typical distance from an atom of the first element to the nearest of the second, Å": {"Si–Si": [2.28, 2.6], "Si–C": [1.81, 2.05], "Si–Mo": [2.39, 2.49], "C–C": [1.34, 2.62], "C–Mo": [1.94, 2.08], "Mo–Mo": [2.47, 2.77]}}, "the first cell": {"vectors, Å": [[11.797, 0.0, 0.0], [0.0, 11.797, 0.0], [0.0, 0.0, 11.797]], "atoms, Å": [["C", 10.25, 4.59, 0.47], ["C", 10.06, 8.05, 9.99], ["C", 1.47, 6.13, 1.75], ["C", 4.27, 6.59, 3.35], ["C", 5.07, 2.24, 1.1], ["C", 3.56, 0.73, 10.67], ["C", 0.49, 1.42, 10.66], ["C", 9.13, 6.66, 1.98], ["C", 1.03, 9.43, 5.89], ["C", 9.19, 10.7, 10.83], ["C", 6.53, 4.37, 5.57], ["C", 7.49, 3.97, 1.87], ["C", 6.87, 5.16, 4.33], ["C", 3.76, 7.76, 6.13], ["C", 9.66, 11.58, 4.88], ["C", 3.64, 2.1, 1.17], ["C", 6.16, 7.79, 5.73], ["C", 5.42, 11.24, 0.75], ["C", 1.12, 7.2, 10.76], ["C", 10.21, 8.75, 7.48], ["C", 2.97, 10.71, 8.65], ["C", 0.85, 3.97, 3.65], ["C", 7.51, 7.99, 5.25], ["C", 2.4, 9.61, 9.32], ["C", 3.97, 5.64, 8.21], ["C", 1.44, 7.37, 7.98], ["C", 9.51, 7.2, 0.75], ["C", 8.81, 2.88, 4.51], ["C", 3.42, 3.37, 4.14], ["C", 1.18, 6.85, 4.68], ["C", 4.98, 8.1, 9.69], ["C", 0.43, 10.95, 3.41], ["C", 0.82, 4.61, 6.96], ["C", 6.44, 1.05, 3.37], ["C", 8.07, 1.72, 11.5], ["C", 3.41, 4.35, 5.28], ["C", 1.97, 3.88, 9.65], ["C", 4.29, 8.52, 10.84], ["C", 1.13, 3.5, 0.71], ["C", 4.73, 3.04, 8.16], ["C", 8.95, 5.41, 10.04], ["C", 0.28, 9.91, 10.97], ["C", 10.23, 8.82, 4.61], ["C", 6.75, 1.37, 7.09], ["C", 8.74, 9.83, 1.48], ["C", 10.18, 5.88, 6.37], ["C", 10.19, 4.77, 9.53], ["C", 6.41, 10.85, 9.94], ["C", 5.55, 7.48, 1.56], ["C", 11.25, 2.04, 7.38], ["C", 6.8, 10.49, 6.31], ["C", 3.75, 5.79, 11.45], ["C", 9.82, 5.94, 4.94], ["C", 11.39, 8.87, 1.83], ["C", 3.99, 10.93, 7.72], ["C", 4.5, 9.62, 3.85], ["Si", 7.3, 10.42, 2.59], ["Si", 0.21, 0.2, 7.38], ["Si", 6.41, 2.25, 8.85], ["Si", 6.57, 9.06, 9.42], ["Si", 2.62, 9.41, 2.04], ["Si", 11.37, 1.39, 0.53], ["Si", 6.76, 4.92, 9.97], ["Si", 3.85, 0.31, 6.2], ["Si", 9.86, 10.43, 8.34], ["Si", 0.79, 2.34, 4.71], ["Si", 10.43, 3.16, 3.53], ["Si", 9.48, 1.83, 8.17], ["Si", 2.09, 1.72, 6.57], ["Si", 1.93, 0.27, 2.86], ["Si", 3.93, 11.33, 3.92], ["Si", 0.61, 7.58, 0.95], ["Si", 7.35, 6.55, 8.3], ["Mo", 6.75, 0.94, 1.41], ["Mo", 8.8, 4.94, 3.28], ["Mo", 10.62, 4.07, 7.58], ["Mo", 2.23, 8.99, 11.33], ["Mo", 0.03, 7.67, 6.44], ["Mo", 4.83, 9.26, 0.84], ["Mo", 11.28, 0.97, 2.89], ["Mo", 3.79, 1.33, 8.66], ["Mo", 11.04, 11.54, 10.25], ["Mo", 1.95, 2.68, 2.47], ["Mo", 3.08, 8.07, 4.23], ["Mo", 10.29, 1.7, 5.61], ["Mo", 2.46, 9.04, 7.3], ["Mo", 1.83, 11.49, 10.26], ["Mo", 6.06, 11.48, 8.08], ["Mo", 3.16, 6.99, 9.7], ["Mo", 0.08, 8.57, 9.35], ["Mo", 6.12, 0.46, 5.28], ["Mo", 3.39, 6.85, 1.52], ["Mo", 8.53, 0.88, 3.57], ["Mo", 6.53, 3.35, 0.08], ["Mo", 5.56, 0.73, 10.8], ["Mo", 4.1, 4.19, 0.98], ["Mo", 6.04, 5.57, 2.38], ["Mo", 0.42, 8.93, 3.85], ["Mo", 2.32, 2.41, 11.21], ["Mo", 7.84, 2.88, 6.4], ["Mo", 6.84, 3.07, 3.82], ["Mo", 0.92, 2.15, 8.77], ["Mo", 8.97, 7.56, 3.84], ["Mo", 5.03, 7.42, 7.65], ["Mo", 4.15, 4.31, 9.97], ["Mo", 2.78, 3.93, 7.64], ["Mo", 8.21, 10.0, 4.82], ["Mo", 11.78, 5.11, 5.08], ["Mo", 8.22, 7.42, 10.43], ["Mo", 8.65, 3.24, 10.06], ["Mo", 8.3, 5.4, 0.4], ["Mo", 3.38, 11.74, 0.86], ["Mo", 8.01, 5.96, 5.99], ["Mo", 5.8, 4.74, 7.61], ["Mo", 10.15, 10.27, 2.98], ["Mo", 9.28, 2.85, 1.12], ["Mo", 5.54, 6.7, 11.41], ["Mo", 5.02, 5.97, 5.14], ["Mo", 2.44, 5.37, 3.6], ["Mo", 4.73, 2.86, 5.9], ["Mo", 4.52, 1.84, 3.14], ["Mo", 1.76, 5.24, 11.41], ["Mo", 9.3, 0.06, 0.78], ["Mo", 0.5, 10.64, 1.16], ["Mo", 4.89, 9.6, 5.98], ["Mo", 1.56, 11.26, 5.22], ["Mo", 0.75, 5.66, 8.86], ["Mo", 8.43, 0.0, 6.77], ["Mo", 10.13, 9.13, 0.05], ["Mo", 11.47, 3.51, 10.9], ["Mo", 7.81, 8.82, 7.28], ["Mo", 7.26, 10.33, 11.74], ["Mo", 0.03, 4.71, 1.78], ["Mo", 10.84, 6.31, 11.1], ["Mo", 10.81, 10.27, 6.01], ["Mo", 2.37, 6.15, 6.35], ["Mo", 7.55, 8.02, 1.32], ["Mo", 8.23, 0.34, 9.79], ["Mo", 5.99, 8.26, 3.62], ["Mo", 9.92, 6.73, 8.27]]}, "notes_on_the_results": {"doubts": ["Up to 23 of a cell's light atoms ended within 1.6 Å of another, and so are bonded to each other."]}, "run_times": ["melting and quenching, on the learned potential PET-MAD-XS, 3 runs (140 atoms): 1,414 to 1,423 s each on 4 vCPUs (AMD EPYC).", "relaxations with the learned potential PET-MAD, and not DFT, 3 runs (140 atoms): 32 to 42 s each on 4 vCPUs (AMD EPYC).", "PBEsol relaxation, in VASP, 10 runs (140 atoms): 315 to 2,020 s each on 32 vCPUs (AMD EPYC, Intel Xeon).", "r²SCAN single point with optical matrix elements, in VASP, 3 runs (140 atoms): 556 to 730 s each on 32 vCPUs (AMD EPYC).", "PBEsol single point with optical matrix elements, in VASP, 3 runs (140 atoms): 345 to 577 s each on 32 vCPUs (Intel Xeon).", "LDA single point with optical matrix elements, in VASP, 3 runs (140 atoms): 511 to 549 s each on 32 vCPUs (AMD EPYC)."]}